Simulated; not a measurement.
{"formula": "Y4ZnGe3", "space_group": "Pmm2", "property": "electric field gradients and quadrupole couplings", "method": {"name": "r²SCAN", "program": "dft", "known_error": "In our tests on 74 crystals, none a known magnet or with a U, 83 quadrupole couplings lay typically 10% from the measured ones, but small ones can be far off, and in four salts with nearly degenerate d orbitals Fe's Mössbauer splittings were mostly 1.6 to 3 times too large."}, "notes": ["The gradients are for atoms at rest. Vzz is the tensor's principal value of largest size. A coupling is the size of eQVzz/h, for the isotope's tabulated quadrupole moment Q (Stone, IAEA, INDC(NDS)-0833, 2021). A site's number counts its element's sites in the structure's order.", "The gradients are those of the magnetic state, whose order, uneven filling of the orbitals or slight distortion can give a site a gradient or an asymmetry that the structure's symmetry forbids. Where it makes a site's atoms differ, the largest is given. An NQR line leaves out the hyperfine field of that order, which would split it."], "caution": "Some of these results are doubtful; see the notes after them.", "values": {"sites": {"Y1": {"Vzz_1e21_V_per_m2": -0.2, "asymmetry": 0.29}, "Y2": {"Vzz_1e21_V_per_m2": -1.5, "asymmetry": 0.1}, "Y3": {"Vzz_1e21_V_per_m2": -0.74, "asymmetry": 0.9}, "Y4": {"Vzz_1e21_V_per_m2": -4.24, "asymmetry": 0.34}, "Zn": {"Vzz_1e21_V_per_m2": 1.81, "asymmetry": 0.91, "Vzz_axis": "along a", "isotope": "67Zn", "quadrupole_coupling_size_MHz": 5.33, "highest_NQR_line_MHz": 1.43}, "Ge1": {"Vzz_1e21_V_per_m2": -9.87, "asymmetry": 0.08, "isotope": "73Ge", "quadrupole_coupling_size_MHz": 46.8, "highest_NQR_line_MHz": 7.79}, "Ge2": {"Vzz_1e21_V_per_m2": -4.11, "asymmetry": 0.29, "isotope": "73Ge", "quadrupole_coupling_size_MHz": 19.5, "highest_NQR_line_MHz": 3.22}, "Ge3": {"Vzz_1e21_V_per_m2": -10.3, "asymmetry": 0.11, "isotope": "73Ge", "quadrupole_coupling_size_MHz": 48.9, "highest_NQR_line_MHz": 8.15}}}, "structure": {"cell": {"a": 4.01, "b": 4.256, "c": 10.806}, "sites": [["Y", "1a", 0, 0, 0], ["Y", "1b", 0, 0.5, 0.4977], ["Y", "1c", 0.5, 0, 0.2757], ["Y", "1d", 0.5, 0.5, 0.7783], ["Zn", "1a", 0, 0, 0.7099], ["Ge", "1b", 0, 0.5, 0.2237], ["Ge", "1c", 0.5, 0, 0.5593], ["Ge", "1d", 0.5, 0.5, 0.0559]], "relaxed_in": "r²SCAN", "starting_structure": "a guess, made by putting other elements into a known structure and scaling its cell"}, "ground_state": {"method": "r²SCAN", "program": "dft", "energy_above_hull_meV_per_atom": 62, "magnetic_order": "ferromagnetic", "kind_of_order_is_decided_in_this_method": false}, "notes_on_the_results": {"notes": ["At Y1, Y2, Y3, Y4, Ge1, Ge2 and Ge3, a coarser mesh of k-points may change the gradient by up to a quarter, or by 0.04 × 10²¹ V/m² where it is small.", "Where the asymmetry is near 1, Vzz's sign and axis say little.", "The remaining notes are on the crystal's structure and ground state.", "The magnetic order is undecided, since a rougher run with opposed spins, which are slight within the atomic spheres, ended near or below parallel spins and wasn't followed up. DFT often gives a metal weak moments that the real one lacks, so this one's may not be real."]}, "run_times": {"this_property": ["r²SCAN single point with electric field gradients, 2 runs (8 atoms, spin-polarised): 98 s (1,040 k-points) and 2.9 min (2,100 k-points) on 16 vCPUs (AMD EPYC)."]}}